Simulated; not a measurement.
{"material": "amorphous SiO₂/largely crystalline HfO₂ with an oxide layer of 50% Be and 50% Nb, at 10.9×10¹⁴ cations/cm²", "family": "thinner and thicker dipole layers between amorphous silica and largely crystalline hafnia", "design": {"dopant": "Nb", "codopant": "Be", "share": 50, "cations": 12}, "added_cations_1e14_per_cm2": {"Be": 5.44, "Nb": 5.44}, "method": "Learned potentials made this structure. NEP89 quenched the two films, and PET-MAD relaxed them, and then, with every mass set to 25 u, melted the middle of the stack at 5000 K, held it at 3200 K for 4.5 ps, cooled it to 1400 K in 9 ps and then to 100 K, and relaxed it. r²SCAN at 500 eV (PAW, Γ point, dipole correction) then relaxed it for up to 12 steps, towards 0.12 eV/Å. Atoms tagged 0 stayed where the potentials put them, and those tagged 2 moved as one body. The undoped stacks' and crystalline oxides' values were calculated beforehand in the DFT code, with the same PAW files. A threshold shift is the vacuum step of a blank, which is the same stack with a layer of HfO₂, less this stack's. The blank's layer has as many cations as this one. What HSE06 adds to the blank is taken from a blank with eight. No cell was tested for whether bonds still join the silica to the hafnia.", "check_against_measurements": "At this dose the method failed its check. With La, Al and Y, mean shifts from the blank were 0.37 V off, where predicting no shift gives 0.29, though the three came out in the measured order. From the stack with no layer, which wasn't the check's zero, they were 0.20 V off. The measured values were interpolated or scaled from other doses, and the other elements and quantities are unchecked at this one. No measured shift was compared for Be. No measured shift was compared for Nb.", "limits": "There is no silicon channel, gate metal or fixed charge, and the layer was put at the interface by hand. The potentials have no explicit long-range electrostatics. PET-MAD's energies favour large dipoles more than r²SCAN's do, so it probably exaggerates differences between layers. The slab's free faces can set its gap. The melt's height is fixed by an assumed volume for each oxide, which the added thickness mostly repeats.", "note": "This is one small glass. Its step scatters from glass to glass by 0.6 to 1.2 V, depending on the layer, so only the mean of many is a prediction. A state's shares are as the DFT code divides it among the atoms, and another division would give other shares.", "zero_of_the_shifts": "The blank only adds HfO₂ to HfO₂, which should shift nothing, yet its vacuum step lies 0.41 ± 0.05 V from that of the stack with no layer, for an unknown cause. So the zero of these shifts is unsure by about that much, and those from the blank were mostly more negative than the measured ones. This layer's mean shift is negative from the blank and positive from the stack with no layer, so the calculation doesn't show which way it moves a threshold.", "threshold_shift_of_all_cells_V": {"mean": -0.128, "standard_error": 0.07, "cells": 126, "mean_from_the_stack_with_no_layer": 0.292}, "r2SCAN": {"vacuum_step_hafnia_less_silica_eV": -1.744, "slab_gap_eV": 3.233, "highest_filled_state_shares": {"O": 0.96, "Si": 0.02, "Hf": 0.0, "Be": 0.01, "Nb": 0.0}, "lowest_empty_state_shares": {"O": 0.33, "Si": 0.0, "Hf": 0.05, "Be": 0.01, "Nb": 0.61}, "threshold_shift_V": 0.397, "largest_force_left_eV_per_angstrom": 0.106, "dopants": {"Be": {"effective_coordination_number": 3.56, "oxygen_bond_angstrom": 1.606, "share_of_its_oxygens_on_Si": 0.29, "share_of_its_oxygens_on_Hf": 0.53}, "Nb": {"effective_coordination_number": 5.28, "oxygen_bond_angstrom": 1.964, "share_of_its_oxygens_on_Si": 0.28, "share_of_its_oxygens_on_Hf": 0.59}}, "Si_O_Si_bridges": 41, "oxygens_on_one_Si": 14, "O_O_bonds": 0}, "HSE06_on_that_structure": {"vacuum_step_hafnia_less_silica_eV": -1.868, "slab_gap_eV": 4.364}, "structure_from_the_learned_potentials": {"cell_angstrom": [10.5, 10.5, 30.0], "elements": "O Si Si Si O O O Si O O O O O O O Si O O Si Si O O Si O O Si O O Si O Si O Si O Si O O O Si O O O O O Si Si O O O Si O O O O Si O O Si O O O O O Si O Si O Si Si Si O O O O Hf O O O Hf Hf O Hf O Hf Hf O O Hf O O O O Hf O O O O Hf Hf O O O Hf O O Hf O O O O Hf O Hf Hf O O Hf Hf Hf O O O O O O O O O Hf O O Hf Hf Hf Hf O O O O Hf O O O O O Be Nb Nb O O O Nb O O O O O Be O O O O O O Be O O Nb Be Be O O O O Nb Be Nb", "tags": "000101011001010100111011011100010111100000010000100101010111101011000101121212111112222212121112122222221121222112121211212212111121221211222111111111111111111111111111111111111", "positions_angstrom": [[7.743, 0.365, 5.692], [9.655, 6.299, 8.311], [7.18, 1.645, 6.567], [7.58, 5.704, 13.638], [1.966, 5.513, 5.894], [4.645, 2.978, 13.799], [10.245, 7.582, 7.526], [2.621, 9.42, 10.449], [1.529, 8.74, 11.457], [6.762, 8.245, 5.498], [7.498, 1.3, 8.145], [0.024, 0.384, 10.806], [8.402, 5.485, 7.66], [5.864, 1.182, 12.235], [0.429, 5.288, 8.232], [9.914, 0.776, 12.23], [3.124, 0.401, 6.918], [3.268, 7.054, 7.656], [0.493, 8.441, 12.658], [1.726, 4.133, 11.064], [4.773, 6.419, 9.805], [9.973, 4.476, 5.941], [4.806, 7.316, 11.15], [7.421, 9.664, 12.925], [5.882, 6.712, 7.485], [9.64, 6.064, 11.36], [6.272, 7.672, 11.629], [7.115, 10.196, 10.285], [1.796, 0.036, 7.788], [5.55, 1.588, 6.368], [4.544, 6.226, 8.243], [1.192, 7.842, 13.968], [3.195, 3.532, 8.335], [9.228, 6.502, 9.85], [9.561, 4.742, 15.971], [0.325, 1.734, 13.155], [8.086, 7.567, 17.117], [1.057, 1.199, 8.683], [6.973, 10.341, 8.694], [4.412, 6.795, 5.358], [4.245, 4.676, 7.861], [9.366, 8.758, 5.506], [4.045, 2.17, 8.444], [2.695, 4.15, 9.761], [7.913, 9.271, 6.087], [8.308, 4.665, 6.263], [7.144, 5.593, 5.459], [2.264, 9.379, 8.834], [0.968, 9.418, 19.054], [2.872, 6.86, 6.079], [5.365, 10.351, 8.336], [4.008, 8.702, 10.789], [7.734, 9.245, 7.735], [2.617, 0.539, 10.75], [6.051, 6.814, 5.873], [0.961, 2.729, 10.854], [7.751, 3.126, 6.237], [7.146, 0.326, 11.783], [8.742, 1.013, 14.408], [8.818, 0.548, 20.747], [0.524, 5.218, 11.257], [1.903, 3.441, 7.323], [8.453, 5.4, 12.268], [0.908, 4.65, 6.8], [2.668, 4.161, 12.365], [5.175, 1.471, 13.69], [0.64, 10.018, 6.817], [0.274, 8.526, 6.326], [4.538, 0.976, 7.486], [1.244, 1.279, 10.271], [1.712, 7.989, 5.688], [8.437, 1.293, 11.873], [1.262, 5.641, 19.218], [2.178, 5.793, 22.82], [10.093, 2.354, 20.452], [10.152, 2.298, 22.614], [9.668, 0.858, 16.729], [2.179, 9.294, 22.823], [2.159, 0.688, 19.336], [4.982, 5.756, 20.484], [3.126, 6.921, 17.385], [10.21, 5.78, 20.516], [6.062, 7.524, 20.957], [3.645, 9.292, 24.221], [6.309, 0.55, 23.119], [7.425, 2.301, 22.821], [4.897, 5.799, 22.637], [6.309, 7.548, 23.119], [8.812, 9.461, 18.716], [4.94, 0.546, 24.593], [3.552, 4.2, 20.151], [7.755, 4.05, 24.638], [10.01, 9.347, 20.466], [5.927, 4.057, 21.102], [0.731, 7.841, 17.049], [7.422, 9.299, 22.824], [3.941, 1.804, 18.785], [3.645, 2.292, 24.221], [8.902, 2.298, 24.202], [10.194, 7.548, 24.568], [7.754, 0.551, 24.636], [10.15, 5.797, 22.614], [3.644, 5.793, 24.219], [4.897, 9.298, 22.638], [0.753, 7.612, 20.92], [1.858, 6.858, 15.585], [2.497, 7.542, 24.637], [3.516, 0.355, 20.782], [2.497, 4.043, 24.637], [4.94, 7.544, 24.594], [1.065, 0.543, 23.102], [8.83, 7.285, 20.045], [9.847, 9.275, 16.869], [1.065, 4.043, 23.099], [6.044, 0.565, 20.91], [2.496, 0.542, 24.642], [2.799, 0.014, 15.383], [8.902, 5.797, 24.201], [2.017, 7.547, 18.981], [0.471, 5.422, 15.68], [10.195, 4.044, 24.57], [9.09, 4.872, 17.542], [10.192, 0.548, 24.569], [4.94, 4.046, 24.595], [3.603, 9.177, 18.677], [4.898, 2.3, 22.638], [3.55, 7.322, 20.361], [6.302, 9.312, 19.092], [4.734, 9.21, 20.506], [8.841, 2.181, 18.807], [2.18, 2.292, 22.823], [7.416, 0.635, 19.315], [1.064, 7.544, 23.099], [8.901, 9.297, 24.201], [4.816, 2.401, 20.487], [7.424, 5.798, 22.822], [9.679, 3.105, 15.711], [0.852, 4.069, 21.073], [7.755, 7.547, 24.636], [6.309, 4.048, 23.12], [10.15, 9.298, 22.614], [8.948, 4.185, 20.235], [0.766, 0.558, 20.948], [7.114, 0.49, 17.178], [0.778, 10.209, 15.328], [7.47, 8.07, 15.536], [4.159, 4.838, 13.399], [7.967, 1.713, 16.036], [3.261, 8.535, 15.574], [10.009, 9.783, 12.996], [1.296, 2.534, 19.319], [7.754, 3.916, 18.602], [6.248, 1.134, 14.951], [8.41, 5.165, 14.923], [4.57, 0.063, 16.634], [4.073, 6.423, 12.293], [2.039, 2.012, 15.179], [3.831, 1.084, 17.51], [6.835, 5.517, 19.17], [3.328, 5.556, 14.851], [6.11, 5.08, 13.502], [2.354, 0.637, 17.308], [8.68, 9.074, 15.288], [3.983, 0.404, 13.876], [6.015, 10.422, 16.058], [5.543, 7.152, 18.078], [6.432, 2.499, 19.205], [7.345, 7.629, 18.79], [6.965, 8.188, 12.827], [1.955, 4.093, 19.825], [6.069, 8.794, 15.948], [7.359, 7.291, 14.049], [7.227, 3.283, 16.79], [9.858, 7.446, 12.144], [0.296, 1.596, 15.07], [8.641, 9.937, 14.001], [4.497, 8.405, 17.102]]}, "structure_after_r2SCAN": {"cell_angstrom": [10.5, 10.5, 30.0], "elements": "O Si Si Si O O O Si O O O O O O O Si O O Si Si O O Si O O Si O O Si O Si O Si O Si O O O Si O O O O O Si Si O O O Si O O O O Si O O Si O O O O O Si O Si O Si Si Si O O O O Hf O O O Hf Hf O Hf O Hf Hf O O Hf O O O O Hf O O O O Hf Hf O O O Hf O O Hf O O O O Hf O Hf Hf O O Hf Hf Hf O O O O O O O O O Hf O O Hf Hf Hf Hf O O O O Hf O O O O O Be Nb Nb O O O Nb O O O O O Be O O O O O O Be O O Nb Be Be O O O O Nb Be Nb", "tags": "000101011001010100111011011100010111100000010000100101010111101011000101121212111112222212121112122222221121222112121211212212111121221211222111111111111111111111111111111111111", "positions_angstrom": [[7.743, 0.365, 5.692], [9.655, 6.299, 8.311], [7.18, 1.645, 6.567], [7.531, 5.675, 13.598], [1.966, 5.513, 5.894], [4.604, 2.921, 13.752], [10.245, 7.582, 7.526], [2.587, 9.392, 10.45], [1.472, 8.691, 11.419], [6.762, 8.245, 5.498], [7.498, 1.3, 8.145], [-0.032, 0.347, 10.772], [8.402, 5.485, 7.66], [5.82, 1.127, 12.182], [0.429, 5.288, 8.232], [9.868, 0.705, 12.205], [3.124, 0.401, 6.918], [3.268, 7.054, 7.656], [0.477, 8.387, 12.647], [1.689, 4.101, 11.048], [4.754, 6.405, 9.806], [9.973, 4.476, 5.941], [4.768, 7.29, 11.154], [7.387, 9.625, 12.93], [5.882, 6.712, 7.485], [9.605, 6.027, 11.348], [6.232, 7.647, 11.633], [7.114, 10.148, 10.28], [1.796, 0.036, 7.788], [5.55, 1.588, 6.368], [4.544, 6.226, 8.243], [1.224, 7.838, 13.952], [3.195, 3.532, 8.335], [9.227, 6.516, 9.849], [9.53, 4.704, 15.9], [0.293, 1.665, 13.114], [7.845, 7.368, 17.087], [1.057, 1.199, 8.683], [6.973, 10.341, 8.694], [4.412, 6.795, 5.358], [4.245, 4.676, 7.861], [9.366, 8.758, 5.506], [4.045, 2.17, 8.444], [2.678, 4.128, 9.763], [7.913, 9.271, 6.087], [8.308, 4.665, 6.263], [7.144, 5.593, 5.459], [2.264, 9.379, 8.834], [0.769, 9.466, 18.885], [2.872, 6.86, 6.079], [5.365, 10.351, 8.336], [3.967, 8.675, 10.813], [7.734, 9.245, 7.735], [2.559, 0.502, 10.789], [6.051, 6.814, 5.873], [0.925, 2.699, 10.85], [7.751, 3.126, 6.237], [7.115, 0.275, 11.772], [8.727, 0.944, 14.378], [8.696, 0.534, 20.646], [0.482, 5.176, 11.241], [1.903, 3.441, 7.323], [8.383, 5.374, 12.217], [0.908, 4.65, 6.8], [2.616, 4.137, 12.364], [5.126, 1.414, 13.632], [0.64, 10.018, 6.817], [0.274, 8.526, 6.326], [4.538, 0.976, 7.486], [1.202, 1.249, 10.272], [1.712, 7.989, 5.688], [8.397, 1.251, 11.869], [1.173, 5.637, 19.126], [2.062, 5.81, 22.711], [10.001, 2.355, 20.352], [10.035, 2.315, 22.505], [9.624, 0.873, 16.706], [2.063, 9.31, 22.714], [2.056, 0.69, 19.244], [4.874, 5.807, 20.299], [3.062, 6.869, 17.362], [10.111, 5.778, 20.417], [5.993, 7.546, 20.849], [3.528, 9.309, 24.112], [6.193, 0.566, 23.01], [7.308, 2.317, 22.712], [4.78, 5.815, 22.528], [6.193, 7.564, 23.01], [8.645, 9.403, 18.62], [4.823, 0.563, 24.484], [3.451, 4.221, 20.023], [7.639, 4.066, 24.528], [9.871, 9.349, 20.366], [5.821, 4.106, 20.979], [0.677, 7.783, 17.009], [7.305, 9.316, 22.715], [3.857, 1.784, 18.712], [3.528, 2.309, 24.112], [8.785, 2.314, 24.092], [10.077, 7.564, 24.459], [7.637, 0.567, 24.527], [10.034, 5.813, 22.505], [3.527, 5.809, 24.11], [4.78, 9.315, 22.528], [0.655, 7.638, 20.792], [1.846, 6.787, 15.556], [2.38, 7.559, 24.528], [3.374, 0.332, 20.706], [2.38, 4.059, 24.528], [4.824, 7.561, 24.485], [0.948, 0.559, 22.993], [8.732, 7.296, 20.004], [9.889, 9.325, 16.855], [0.948, 4.059, 22.99], [5.928, 0.575, 20.801], [2.38, 0.559, 24.533], [2.756, -0.044, 15.323], [8.785, 5.813, 24.092], [1.89, 7.559, 18.89], [0.444, 5.378, 15.611], [10.079, 4.061, 24.46], [9.059, 4.824, 17.468], [10.076, 0.564, 24.46], [4.824, 4.063, 24.486], [3.42, 9.179, 18.599], [4.781, 2.316, 22.529], [3.435, 7.356, 20.317], [6.102, 9.318, 18.923], [4.59, 9.21, 20.413], [8.744, 2.169, 18.726], [2.063, 2.308, 22.714], [7.285, 0.627, 19.218], [0.948, 7.56, 22.99], [8.784, 9.314, 24.092], [4.726, 2.46, 20.379], [7.307, 5.815, 22.713], [9.639, 3.075, 15.621], [0.762, 4.079, 20.966], [7.638, 7.564, 24.527], [6.193, 4.065, 23.011], [10.033, 9.314, 22.505], [8.86, 4.182, 20.15], [0.651, 0.551, 20.841], [7.042, 0.484, 17.106], [0.721, 10.164, 15.308], [7.416, 7.995, 15.556], [4.118, 4.794, 13.38], [7.921, 1.688, 15.965], [3.217, 8.495, 15.598], [9.974, 9.717, 12.982], [1.194, 2.534, 19.221], [7.692, 3.9, 18.507], [6.206, 1.07, 14.88], [8.382, 5.139, 14.866], [4.502, 0.049, 16.588], [4.033, 6.386, 12.29], [2.01, 1.962, 15.089], [3.735, 1.071, 17.435], [6.81, 5.517, 19.062], [3.318, 5.504, 14.858], [6.069, 5.031, 13.486], [2.268, 0.639, 17.22], [8.635, 9.018, 15.345], [3.943, 0.338, 13.818], [5.95, 10.4, 16.02], [5.311, 7.077, 18.256], [6.337, 2.513, 19.092], [7.234, 7.612, 18.767], [6.917, 8.156, 12.83], [1.855, 4.129, 19.714], [5.998, 8.747, 15.961], [7.308, 7.256, 14.042], [7.176, 3.262, 16.678], [9.846, 7.365, 12.196], [0.266, 1.571, 15.02], [8.603, 9.861, 14.019], [4.443, 8.374, 17.117]]}, "run_times": ["melt and quench of 2 cells with the learned potential PET-MAD, 64 runs (177 atoms): 2,100 to 5,420 s each on 4 vCPUs (AMD EPYC, Intel Xeon).", "r²SCAN relaxation, 127 runs (177 atoms): 115 to 738 s each on 16 vCPUs (AMD EPYC, Intel Xeon).", "HSE06 single point, 4 runs (177 atoms): 435 to 541 s each on 16 vCPUs (AMD EPYC)."]}